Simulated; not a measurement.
{"formula": "SiC", "crystal": "4H-SiC", "space_group": "P6_3mc", "property": "how much a point defect lowers the lattice thermal conductivity", "of": {"defect": "W on C's site", "site": "2b (0.3333, 0.6667, 0.4381)", "charge": 2, "unpaired_electrons": 0, "guest's_distance_from_that_site_in_r²SCAN_Å": 1.51, "masses_amu": {"W": 183.8, "C": 12.0}, "1e20_per_cm3_as_percent_of_the_atoms": 0.1}, "series": ["Defects on C's site in 4H-SiC, at a charge of +2, as scatterers of heat", "W on C's site in 4H-SiC, at each charge, as a scatterer of heat", "W on C's site in different crystals, at a charge of +2, as a scatterer of heat"], "method": {"programs": "VASP 6.6.1 for the forces, phono3py 4.13 for three-phonon scattering and the Boltzmann equation, FourPhonon 1.3 for four-phonon scattering, and our own scripts for the sum over the three lowest branches, isotope scattering (by Tamura's formula), relaxations, force constants and T-matrix", "steps": ["The defect's spin and starting structure were taken from a separate search of ours in VASP, among several structures. By that search's energies in r²SCAN, set against HSE06's band edges, this is its stable charge for Fermi levels from 0.75 to 1.31 eV above the valence-band top, in a gap of 3.14 eV.", "It was relaxed in r²SCAN in supercells of 72 and 256 sites, and from r²SCAN's structure in HSE06 and in PBEsol in 72, each at that method's own lattice constants, in a uniform background charge. Since one k-point can distort a defect in the small supercell, r²SCAN relaxed it there with 3 symmetric ones, and the force that one alone then leaves was taken out of the other two methods' relaxations. Its distances and stretching constants are given for the large supercell in r²SCAN, and for the small one in the other two.", "In each of those, force constants were calculated for the guest and its first neighbours, and for any far-moved or spin-bearing atoms and their neighbours, by moves of ±0.02 Å, with symmetry used for equivalent atoms. In r²SCAN's small supercell that was done for the nearest 21 atoms, out to about the second neighbours, and every method takes the outer ones' part from there. HSE06 and PBEsol take the change from the small supercell to the large one from r²SCAN. Further out, to about 8 Å, the change in the force constants comes from the defect's strain and the pure crystal's third-order constants.", "Each phonon's rate of scattering is the T-matrix's, which holds to all orders for one defect in an endless crystal (after Mingo and others, 2010). It's averaged over the defect's orientations, multiplied by the concentration, and added to the phonon's other rates. A rate that is given for a frequency is a weighted mean over the phonons within about 12% of it, each scaled to it as the fourth power (or within about 20% and as the square, for the pure crystal's). So near a sharp resonance it can be far from the rate at that very frequency. Mass and bonds interfere, so their separate parts don't add up to the whole. A resonance here is a frequency at which one scattering channel's phase shift rises through an odd multiple of π/2, where that channel scatters as strongly as it can. It may be sharp or very broad, and is counted only if the shift goes on by at least 0.1π before it falls back. The shifts are found with the crystal's spectrum smoothed over about 0.2% of its highest frequency, so a resonance that needs a sharper feature of that spectrum, such as a flat band's edge, isn't counted. In 200 tests on coarser grids of frequencies and wavevectors, 96% gave the same result within 3%. In the others the lowest resonance moved by up to 60%, or was found on only one grid.", "The pure crystal was relaxed in each method, at 0 K and with no thermal expansion. HSE06's was relaxed in r²SCAN with the hybrid's change in the forces and stress added, as found in a supercell of 72 atoms.", "Its harmonic force constants come from moving each atom by ±0.02 Å, in r²SCAN in a supercell of 256 atoms. HSE06's and PBEsol's are those, plus the method's own difference from r²SCAN in 72 atoms. Each supercell has one k-point, away from Γ, and a cutoff of 420 eV. The dipoles' long-range part has VASP's Born charges in PBEsol, and the electronic permittivity in r²SCAN from our DFT code. It's multiplied by 1.02 in HSE06 and 0.92 in PBEsol, as fitted to their distant force constants.", "Its third- and fourth-order constants were fitted to the forces in small, randomly shaken supercells, in r²SCAN and in PBEsol. HSE06 has no fit of its own. It takes r²SCAN's, with the third order multiplied by 1.03, the ratio of the two methods' cubic forces in one shaken supercell.", "The conductivity is the lattice's alone, with three-phonon, four-phonon and natural isotope scattering, and is a mean over directions unless one is named. Relaxation times were summed over a mesh of 3,703 wavevectors, except in the three lowest branches, which our own script summed over 6,000 distinct ones that crowd towards Γ. There the three- and four-phonon rates are interpolated, with the three-phonon ones near Γ calculated on meshes two and four times as fine. For longer waves than were calculated, both are taken to fall as the square of the frequency. What the full solution of the Boltzmann equation adds to the relaxation times' result was taken from a mesh of 1,125 wavevectors, and the tunnelling between branches was added."], "known_error": "This method missed our pass mark against measurements at 300 K. For 11 impurities that give few free carriers, r²SCAN's added thermal resistivity is typically off by a factor of 1.6, either way, where the mark was 1.5. The worst three are off by 2.5 to 3, and the conductivity itself typically by 22%. Of 21 pairs of their samples that differ clearly, 15 are in the right order. A twelfth impurity gave no result. It's much worse for dopants that give free carriers. For five in Si, 3C-SiC and GaN, the measured added resistivity is typically four times r²SCAN's, and can be far more, probably because the carriers' own scattering is left out. So these values aren't those of a crystal with that many free carriers. The change in the force constants is cut off beyond the nearest atoms, in every method alike. Against r²SCAN's own forces for a frozen sound wave, on ten dopants, that put the bonds' part of the scattering off by about 10% in the middle of the acoustic band, and by a typical factor of 1.5 (2.7 at worst) at the lowest frequencies tested, either way. Against published calculations of 12 defects, r²SCAN's added resistivity is within 40% for nine. For three shallow dopants it's about two to four times smaller than theirs, which we haven't explained."}, "results": {"r²SCAN": {"mean_conductivity_at_300_K_without_free_carriers_W_per_m_K": {"pure": 412, "1e17 per cm³": 405, "1e18 per cm³": 361, "1e19 per cm³": 223, "1e20 per cm³": 78.8, "1e21 per cm³": 21.5}, "defects_per_cm3_that_lower_it_by": {"a tenth": 7.5e+17, "half": 1.3e+19}, "with_1e20_defects_per_cm3": {"fall_at_300_K_percent": 81, "added_thermal_resistivity_at_300_K_m_K_per_kW": 10, "conductivity_at_300_K_with_part_of_the_scattering_W_per_m_K": {"the change of mass alone": 124, "the change of the bonds alone": 138}, "other_conductivities_W_per_m_K": {"across c, at 300 K": {"pure": 438, "with_defects": 80.6}, "along c, at 300 K": {"pure": 361, "with_defects": 75.1}, "at 200 K": {"pure": 898, "with_defects": 110}, "at 400 K": {"pure": 260, "with_defects": 65.9}, "at 600 K": {"pure": 150, "with_defects": 52.0}, "with boundaries that limit free paths to 20 nm, at 300 K": {"pure": 32.1, "with_defects": 19.6}, "with boundaries that limit free paths to 100 nm, at 300 K": {"pure": 93.8, "with_defects": 32.9}, "with boundaries that limit free paths to 1000 nm, at 300 K": {"pure": 233, "with_defects": 43.9}}, "below_which_half_of_the_heat_is_carried_by_relaxation_times_at_300_K": {"frequency_THz": {"pure": 5.1}, "free_path_nm": {"pure": 700}}, "mean_scattering_rates_of_phonons_at_300_K_per_ns": {"2 THz": {"by_the_defects": 12, "by_their_mass_alone": 4.3, "by_their_bonds_alone": 0.89, "in_the_pure_crystal": 1.9}, "3 THz": {"by_the_defects": 75, "by_their_mass_alone": 52, "by_their_bonds_alone": 6.5, "in_the_pure_crystal": 6.6}, "4 THz": {"by_the_defects": 280, "by_their_mass_alone": 700, "by_their_bonds_alone": 60, "in_the_pure_crystal": 6.6}, "6 THz": {"by_the_defects": 260, "by_their_mass_alone": 140, "by_their_bonds_alone": 95, "in_the_pure_crystal": 22}, "8 THz": {"by_the_defects": 240, "by_their_mass_alone": 64, "by_their_bonds_alone": 200, "in_the_pure_crystal": 30}, "12 THz": {"by_the_defects": 200, "by_their_mass_alone": 79, "by_their_bonds_alone": 200, "in_the_pure_crystal": 100}}}, "lowest_resonance": {"frequency_THz": 2.5}, "the_guest's_neighbours": [{"to": "1 Si", "distance_Å": 2.21, "stretching_constant_eV_per_Å2": 21.2}, {"to": "2 C", "distance_Å": 2.22, "stretching_constant_eV_per_Å2": 10.2}, {"to": "2 Si", "distance_Å": 2.32, "stretching_constant_eV_per_Å2": 13.6}, {"to": "2 C", "distance_Å": 2.41, "stretching_constant_eV_per_Å2": 3.5}, {"to": "2 Si", "distance_Å": 2.49, "stretching_constant_eV_per_Å2": 8.3}, {"to": "1 Si", "distance_Å": 3.3, "stretching_constant_eV_per_Å2": -2.5}], "C's_neighbours_in_the_pure_crystal": [{"to": "3 Si", "distance_Å": 1.88, "stretching_constant_eV_per_Å2": 10.3}, {"to": "1 Si", "distance_Å": 1.89, "stretching_constant_eV_per_Å2": 9.6}], "principal_stiffnesses_against_moving_that_atom_alone_eV_per_Å2": {"W": [23.4, 38.7, 40.6], "C in the pure crystal": [25.0, 25.5, 25.5]}}, "HSE06": {"mean_conductivity_at_300_K_without_free_carriers_W_per_m_K": {"pure": 454, "1e17 per cm³": 445, "1e18 per cm³": 392, "1e19 per cm³": 237, "1e20 per cm³": 82.1, "1e21 per cm³": 22.4}, "defects_per_cm3_that_lower_it_by": {"a tenth": 6.7e+17, "half": 1.1e+19}, "with_1e20_defects_per_cm3": {"fall_at_300_K_percent": 82, "added_thermal_resistivity_at_300_K_m_K_per_kW": 10, "conductivity_at_300_K_with_part_of_the_scattering_W_per_m_K": {"the change of mass alone": 129, "the change of the bonds alone": 146}, "other_conductivities_W_per_m_K": {"across c, at 300 K": {"pure": 482, "with_defects": 83.9}, "along c, at 300 K": {"pure": 396, "with_defects": 78.5}, "at 200 K": {"pure": 973, "with_defects": 113}, "at 400 K": {"pure": 287, "with_defects": 68.9}, "at 600 K": {"pure": 165, "with_defects": 54.7}, "with boundaries that limit free paths to 20 nm, at 300 K": {"pure": 33.0, "with_defects": 20.1}, "with boundaries that limit free paths to 100 nm, at 300 K": {"pure": 98.2, "with_defects": 33.8}, "with boundaries that limit free paths to 1000 nm, at 300 K": {"pure": 251, "with_defects": 45.2}}, "below_which_half_of_the_heat_is_carried_by_relaxation_times_at_300_K": {"frequency_THz": {"pure": 5.1}, "free_path_nm": {"pure": 820}}, "mean_scattering_rates_of_phonons_at_300_K_per_ns": {"2 THz": {"by_the_defects": 12, "by_their_mass_alone": 4.3, "by_their_bonds_alone": 0.84, "in_the_pure_crystal": 1.8}, "3 THz": {"by_the_defects": 66, "by_their_mass_alone": 52, "by_their_bonds_alone": 6.2, "in_the_pure_crystal": 6.0}, "4 THz": {"by_the_defects": 220, "by_their_mass_alone": 680, "by_their_bonds_alone": 66, "in_the_pure_crystal": 5.9}, "6 THz": {"by_the_defects": 280, "by_their_mass_alone": 140, "by_their_bonds_alone": 89, "in_the_pure_crystal": 20}, "8 THz": {"by_the_defects": 240, "by_their_mass_alone": 64, "by_their_bonds_alone": 190, "in_the_pure_crystal": 30}, "12 THz": {"by_the_defects": 200, "by_their_mass_alone": 79, "by_their_bonds_alone": 190, "in_the_pure_crystal": 91}}}, "lowest_resonance": {"frequency_THz": 2.5}, "the_guest's_neighbours": [{"to": "1 Si", "distance_Å": 2.2, "stretching_constant_eV_per_Å2": 22.1}, {"to": "2 C", "distance_Å": 2.22, "stretching_constant_eV_per_Å2": 10.9}, {"to": "2 Si", "distance_Å": 2.31, "stretching_constant_eV_per_Å2": 14.3}, {"to": "2 C", "distance_Å": 2.38, "stretching_constant_eV_per_Å2": 4.3}, {"to": "2 Si", "distance_Å": 2.46, "stretching_constant_eV_per_Å2": 8.9}, {"to": "1 Si", "distance_Å": 3.29, "stretching_constant_eV_per_Å2": -2.6}], "C's_neighbours_in_the_pure_crystal": [{"to": "3 Si", "distance_Å": 1.88, "stretching_constant_eV_per_Å2": 10.8}, {"to": "1 Si", "distance_Å": 1.89, "stretching_constant_eV_per_Å2": 10.1}], "principal_stiffnesses_against_moving_that_atom_alone_eV_per_Å2": {"W": [24.0, 41.0, 42.5], "C in the pure crystal": [25.8, 26.3, 26.3]}}, "PBEsol": {"mean_conductivity_at_300_K_without_free_carriers_W_per_m_K": {"pure": 415, "1e17 per cm³": 406, "1e18 per cm³": 357, "1e19 per cm³": 216, "1e20 per cm³": 75.6, "1e21 per cm³": 20.7}, "defects_per_cm3_that_lower_it_by": {"a tenth": 6.4e+17, "half": 1.1e+19}, "with_1e20_defects_per_cm3": {"fall_at_300_K_percent": 82, "added_thermal_resistivity_at_300_K_m_K_per_kW": 11, "conductivity_at_300_K_with_part_of_the_scattering_W_per_m_K": {"the change of mass alone": 119, "the change of the bonds alone": 128}, "other_conductivities_W_per_m_K": {"across c, at 300 K": {"pure": 440, "with_defects": 77.2}, "along c, at 300 K": {"pure": 363, "with_defects": 72.3}, "at 200 K": {"pure": 888, "with_defects": 103}, "at 400 K": {"pure": 262, "with_defects": 63.3}, "at 600 K": {"pure": 151, "with_defects": 50.0}, "with boundaries that limit free paths to 20 nm, at 300 K": {"pure": 31.6, "with_defects": 19.2}, "with boundaries that limit free paths to 100 nm, at 300 K": {"pure": 92.0, "with_defects": 32.0}, "with boundaries that limit free paths to 1000 nm, at 300 K": {"pure": 230, "with_defects": 42.4}}, "below_which_half_of_the_heat_is_carried_by_relaxation_times_at_300_K": {"frequency_THz": {"pure": 4.9}, "free_path_nm": {"pure": 850}}, "mean_scattering_rates_of_phonons_at_300_K_per_ns": {"2 THz": {"by_the_defects": 32, "by_their_mass_alone": 5.2, "by_their_bonds_alone": 1.2, "in_the_pure_crystal": 2.2}, "3 THz": {"by_the_defects": 53, "by_their_mass_alone": 73, "by_their_bonds_alone": 10, "in_the_pure_crystal": 6.0}, "4 THz": {"by_the_defects": 290, "by_their_mass_alone": 770, "by_their_bonds_alone": 170, "in_the_pure_crystal": 5.8}, "6 THz": {"by_the_defects": 250, "by_their_mass_alone": 110, "by_their_bonds_alone": 110, "in_the_pure_crystal": 23}, "8 THz": {"by_the_defects": 220, "by_their_mass_alone": 61, "by_their_bonds_alone": 190, "in_the_pure_crystal": 35}, "12 THz": {"by_the_defects": 210, "by_their_mass_alone": 88, "by_their_bonds_alone": 200, "in_the_pure_crystal": 100}}}, "lowest_resonance": {"frequency_THz": 2.3}, "the_guest's_neighbours": [{"to": "2 C", "distance_Å": 2.22, "stretching_constant_eV_per_Å2": 10.2}, {"to": "1 Si", "distance_Å": 2.23, "stretching_constant_eV_per_Å2": 20.2}, {"to": "2 Si", "distance_Å": 2.33, "stretching_constant_eV_per_Å2": 13.3}, {"to": "2 C", "distance_Å": 2.38, "stretching_constant_eV_per_Å2": 3.8}, {"to": "2 Si", "distance_Å": 2.46, "stretching_constant_eV_per_Å2": 8.8}, {"to": "1 Si", "distance_Å": 3.31, "stretching_constant_eV_per_Å2": -2.5}], "C's_neighbours_in_the_pure_crystal": [{"to": "3 Si", "distance_Å": 1.88, "stretching_constant_eV_per_Å2": 10.4}, {"to": "1 Si", "distance_Å": 1.9, "stretching_constant_eV_per_Å2": 9.7}], "principal_stiffnesses_against_moving_that_atom_alone_eV_per_Å2": {"W": [22.2, 37.8, 39.5], "C in the pure crystal": [23.9, 24.5, 24.5]}}}, "agreement": "At 300 K, 1e20 of these defects per cm³ lower the mean conductivity by 81% in r²SCAN, 82% in HSE06 and 82% in PBEsol. So the methods agree closely on the added resistivity, whose largest value is 1.09 times the smallest. Beside that of the C that it replaces, the guest's mean stiffness is 35% higher in r²SCAN, 37% higher in HSE06 and 37% higher in PBEsol. In every method the changes of mass and of the bonds scatter about equally. The lowest resonance is at 2.5 THz in r²SCAN, 2.5 THz in HSE06 and 2.3 THz in PBEsol.", "structure": {"host": {"cell_in_Å": {"r²SCAN": {"a": 3.076, "c": 10.071}, "HSE06": {"a": 3.069, "c": 10.048}, "PBEsol": {"a": 3.079, "c": 10.08}}, "sites_in_r²SCAN": [["Si", "2a", 0.0, 0.0, 0.0], ["Si", "2b", 0.3333, 0.6667, 0.25], ["C", "2a", 0.0, 0.0, 0.1874], ["C", "2b", 0.3333, 0.6667, 0.4381]], "starting_structure": "a calculated one from the Alexandria database"}, "the_guest's_place_in_r²SCAN_as_fractions_of_the_cell": [0.839, 0.42, 0.365], "nearby_atoms_in_r²SCAN_in_Å_from_the_guest_with_x_along_a_and_y_in_the_plane_of_a_and_b": [["W", 0.0, 0.0, 0.0], ["Si", 1.35, 0.78, -1.57], ["C", -2.0, 0.65, 0.72], ["C", -0.44, -2.06, 0.72], ["Si", 1.22, -1.26, 1.52], ["Si", -0.49, 1.68, 1.52], ["C", 1.17, -1.13, -1.77], ["C", -0.39, 1.58, -1.77], ["Si", -2.05, 0.73, -1.21], ["Si", -0.39, -2.14, -1.21], ["Si", -1.99, -1.15, 1.42], ["C", -1.89, -1.09, -1.76], ["Si", 2.63, 1.52, 1.31]]}, "notes": {"on all the methods": ["These values are for this defect alone, spread at random, with no clusters or precipitates. The higher concentrations may be far more than the crystal can dissolve.", "A charged defect comes with free carriers or with other defects that balance its charge, and their own scattering is left out, as is any heat that carriers conduct. For a shallow dopant, the free carriers can scatter more than the dopant does.", "The charge's pull on the ions is included only within the supercell. In 16 tests in r²SCAN, carrying it on to 11 Å by Coulomb's law typically raised the added resistivity by about 10% (from −4 to +21%), so it's probably a little low here, unless other charges screen that pull. The rates at the lowest frequencies typically rose by half, and at most nearly threefold, while some others fell. In 56 more tests it moved the lowest resonance by over 10% in about a tenth, and at most by a factor of two.", "In r²SCAN the guest has moved 1.5 Å off the site of the C that it replaces, so it isn't a plain substitution, and is more like an interstitial beside a vacancy.", "Spin–orbit coupling is left out.", "In r²SCAN, the added resistivity at 1e20 per cm³ changes by 5.9% without the finest mesh of wavevectors, by relaxation times, and by 1.5% if the second neighbours' own force constants come from the strain alone.", "In the small supercell, one k-point leaves a force of up to 0.21 eV/Å in r²SCAN on the structure that was relaxed with several. So the defect feels its periodic images strongly there, and the other methods' differences from r²SCAN are less sure.", "The pure crystal's own force constants and scattering rates were calculated once beforehand, in 392 core-hours, which the runs below leave out.", "VASP prints its BRMIX warning once in a charged cell's first, rough run, since that starts from neutral atoms' density. That one is harmless."]}, "run_times": ["r²SCAN relaxation in VASP, 3 runs (72 to 256 atoms): 286 to 2,357 s each on 32 vCPUs (AMD EPYC, Intel Xeon).", "r²SCAN relaxation in VASP (72 atoms): 67 s on 16 vCPUs (Intel Xeon).", "r²SCAN force constants in VASP, 2 runs (72 atoms): 499 to 2,551 s each on 16 vCPUs (AMD EPYC).", "the change in the force constants, and the supercell's stability, 4 runs: 1 to 2 s each on 4 vCPUs (AMD EPYC, Intel Xeon).", "r²SCAN force constants in VASP, 7 runs (256 atoms): 1,820 to 2,432 s each on 32 vCPUs (AMD EPYC, Intel Xeon).", "the T-matrix, and the Boltzmann equation in phono3py, 3 runs: 259 to 342 s each on 16 vCPUs (AMD EPYC).", "the scattering's phase shifts, for any resonances, 3 runs: 66 to 80 s each on 16 vCPUs (AMD EPYC, Intel Xeon).", "HSE06 relaxation in VASP (72 atoms): 282 s on 16 vCPUs (AMD EPYC).", "HSE06 force constants in VASP, 2 runs (72 atoms): 1,163 to 2,518 s each on 16 vCPUs (Intel Xeon).", "PBEsol relaxation in VASP (72 atoms): 114 s on 16 vCPUs (AMD EPYC).", "PBEsol force constants in VASP (72 atoms): 760 s on 16 vCPUs (AMD EPYC)."]}